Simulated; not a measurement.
{"material": "amorphous Si₁O₁.₄₅N₀.₃₆ on Si₃Ge", "family": "amorphous insulators on silicon, germanium and other cubic channels", "design": {"channel": "Si3Ge", "host": "Si", "guest": "Si", "share": 0.2, "nitrogen": 0.2}, "what": "one periodic stack of amorphous Si₁O₁.₄₅N₀.₃₆ and Si₃Ge(001), with two interfaces", "formula": "Ge24N20O82Si112", "method": "A stack is periodic, with two abrupt interfaces on Si₃Ge(001), and has no native oxide, interlayer, hydrogen or fixed charge. The insulator has just enough extra anions to take the electrons of the faces' cut bonds. The channel is an unstrained, ordered cell of eight atoms, and not a random alloy. The insulator was melted and quenched between the faces by the learned potential PET-MAD, with every mass set to 25 u, under restraints that keep the channel whole, its back bonds free of anions, the anions apart and the film unpolarised. Then r²SCAN relaxed it for up to about eight steps at one k-point, with the channel's inner planes held, and lined up the two sides by the potentials at their atoms. The insulator's edges are medians over 6 cells of the glass alone, which PET-MAD quenched and r²SCAN relaxed. They are from PBE0 with 1/ε∞ of exact exchange, in one snapshot of PET-MAD's zero-point and 300 K vibrations. The channel's edges are HSE06's at r²SCAN's lattice, with the valence edge raised as spin–orbit coupling raises r²SCAN's. The code is our DFT code, but for the channel's lattice and spin–orbit shift and the glass's ε∞, which are VASP's.", "check_against_measurements": {"summary": "This method failed its check, against internal photoemission from one group on 12 channels and photoemission from seven groups on silicon. Between channels, a change in the insulator's conduction edge over the channel's valence edge was 0.68 eV off (root mean square), where 0.5 was allowed and predicting no change gives 0.70. A change of insulator was 0.69 eV off for electrons, against 0.64, and 0.87 for holes, against 0.92. Without silica, both were about twice as far off as predicting no change. Against internal photoemission, the conduction edges of insulators other than silica lay 0.5 eV too low on silicon, on average, and 0.5 eV too high on germanium. Barriers for holes were 0.7 eV too high on average, and Al₂O₃'s and HfO₂'s on silicon 0.9 to 2.3 eV too high. Nine of the alloy channels weren't compared, SiGe among them. The channel's gap, which the barrier for electrons subtracts, is unchecked, as are the density, the permittivity and the bonds.", "properties": {}}, "caveats": ["The potential feels no long-range field, and it sets where the ions near the interface end up, and so the interface's dipole. Melting eight pairs again in r²SCAN moved their mean barriers by up to 0.7 eV, and the standard errors leave that out.", "A stack has a gap if r²SCAN gives it over 0.3 eV at its one k-point. The others are averaged in, and the mean is unsound if they are the majority.", "By our own rule, a cell is partly crystallised if its cations' strongest Bragg peak is over half a perfect crystal's. Glassy ones have 0.15 to 0.4 of it, and some lie between.", "The hybrid's gaps of these glasses can miss those of real films by about 2 eV either way. Silica's is 9.9 eV against a measured 8.9 (Afanas'ev and Stesmans, 2000)."], "against_photoemission": "This very pair wasn't compared. In the check's SiO₂ on Si, the insulator's conduction edge over the channel's valence edge is 0.11 eV below the median of 3 series of measurements (whose values span 0.2 eV), and the barrier for holes is 1.13 eV above the median of 5 series of measurements (whose values span 0.5 eV). Nitrogen moves the valence edge, and this design may miss by another amount.", "this_stack": {"electron_barrier_ev": 3.428, "hole_barrier_ev": 3.05, "r2scan_gap_at_one_k_point_ev": 0.183}, "mean_of_all_stacks": {"electron_barrier_ev": 3.09, "hole_barrier_ev": 3.392, "percent_with_a_gap": 80.0}, "partly_crystallised": false, "strongest_bragg_peak_of_the_cations": 0.221, "mean_atom_of_the_channel_faces": {"bonds_to_insulator_anions": 1.812, "bonds_to_insulator_cations": 0.062, "bonds_along_the_face": 0.0, "share_with_under_four_bonds": 0.438}, "largest_force_left_ev_angstrom": 0.134, "quench_ps": 13.8, "structure_from_learned_potential": {"lattice_angstrom": [[10.99, 0.0, 0.0], [0.0, 10.99, 0.0], [0.0, 0.0, 31.917]], "sites_fractional": [["Si", 0.9924, 0.9373, 0.4422], ["Si", 0.2772, 0.2657, 0.4125], ["Si", 0.9679, 0.4585, 0.4356], ["Si", 0.2767, 0.775, 0.4339], ["Si", 0.5128, 0.9438, 0.4518], ["Si", 0.7681, 0.2691, 0.4167], ["Si", 0.457, 0.4714, 0.4393], ["Si", 0.7876, 0.7661, 0.4165], ["Ge", 0.1151, 0.3776, 0.3836], ["Si", 0.3942, 0.1018, 0.3939], ["Ge", 0.1306, 0.8705, 0.3888], ["Si", 0.3753, 0.6242, 0.3931], ["Ge", 0.6021, 0.3745, 0.3897], ["Si", 0.893, 0.1097, 0.3955], ["Ge", 0.6165, 0.8681, 0.3906], ["Si", 0.8855, 0.608, 0.3832], ["Si", 0.9939, 0.2408, 0.3445], ["Ge", 0.2531, 0.0035, 0.3458], ["Si", 0.0022, 0.748, 0.344], ["Ge", 0.253, 0.5067, 0.3444], ["Si", 0.4898, 0.2412, 0.3456], ["Ge", 0.7518, 0.0022, 0.3479], ["Si", 0.4961, 0.7434, 0.3458], ["Ge", 0.7427, 0.4969, 0.3435], ["Si", 0.1236, 0.1264, 0.3013], ["Si", 0.3764, 0.3736, 0.3013], ["Si", 0.1236, 0.6264, 0.3013], ["Si", 0.3764, 0.8736, 0.3013], ["Si", 0.6236, 0.1264, 0.3013], ["Si", 0.8764, 0.3736, 0.3013], ["Si", 0.6236, 0.6264, 0.3013], ["Si", 0.8764, 0.8736, 0.3013], ["Si", 0.9986, 0.0014, 0.2592], ["Si", 0.2514, 0.2486, 0.2592], ["Si", 0.9986, 0.5014, 0.2592], ["Si", 0.2514, 0.7486, 0.2592], ["Si", 0.4986, 0.0014, 0.2592], ["Si", 0.7514, 0.2486, 0.2592], ["Si", 0.4986, 0.5014, 0.2592], ["Si", 0.7514, 0.7486, 0.2592], ["Ge", 0.1236, 0.3736, 0.2162], ["Si", 0.3764, 0.1264, 0.2162], ["Ge", 0.1236, 0.8736, 0.2162], ["Si", 0.3764, 0.6264, 0.2162], ["Ge", 0.6236, 0.3736, 0.2162], ["Si", 0.8764, 0.1264, 0.2162], ["Ge", 0.6236, 0.8736, 0.2162], ["Si", 0.8764, 0.6264, 0.2162], ["Si", 0.9986, 0.2486, 0.1722], ["Ge", 0.2514, 0.0014, 0.1722], ["Si", 0.9986, 0.7486, 0.1722], ["Ge", 0.2514, 0.5014, 0.1722], ["Si", 0.4986, 0.2486, 0.1722], ["Ge", 0.7514, 0.0014, 0.1722], ["Si", 0.4986, 0.7486, 0.1722], ["Ge", 0.7514, 0.5014, 0.1722], ["Si", 0.1236, 0.1264, 0.1291], ["Si", 0.3764, 0.3736, 0.1291], ["Si", 0.1236, 0.6264, 0.1291], ["Si", 0.3764, 0.8736, 0.1291], ["Si", 0.6236, 0.1264, 0.1291], ["Si", 0.8764, 0.3736, 0.1291], ["Si", 0.6236, 0.6264, 0.1291], ["Si", 0.8764, 0.8736, 0.1291], ["Si", 0.9926, 0.0062, 0.0864], ["Si", 0.2521, 0.2536, 0.087], ["Si", 0.997, 0.5035, 0.0859], ["Si", 0.2576, 0.7476, 0.0867], ["Si", 0.498, 0.0024, 0.0873], ["Si", 0.7576, 0.2497, 0.0864], ["Si", 0.5029, 0.4968, 0.0874], ["Si", 0.759, 0.7501, 0.0864], ["Ge", 0.1261, 0.3808, 0.0438], ["Si", 0.3862, 0.1386, 0.045], ["Ge", 0.1061, 0.8585, 0.0482], ["Si", 0.3945, 0.6262, 0.0436], ["Ge", 0.633, 0.3754, 0.0439], ["Si", 0.8812, 0.1386, 0.0389], ["Ge", 0.634, 0.8806, 0.0457], ["Si", 0.8943, 0.643, 0.0404], ["Si", 0.0288, 0.2448, 0.996], ["Ge", 0.22, 0.0214, 0.0158], ["Si", 0.0288, 0.7166, 0.9843], ["Ge", 0.2433, 0.528, 0.002], ["Si", 0.5208, 0.2524, 0.9971], ["Ge", 0.7173, 0.0406, 0.9984], ["Si", 0.5359, 0.737, 0.002], ["Ge", 0.7332, 0.5402, 0.0033], ["O", 0.5453, 0.1011, 0.5639], ["N", 0.6049, 0.1423, 0.9688], ["O", 0.4448, 0.6461, 0.684], ["Si", 0.4905, 0.9648, 0.8043], ["Si", 0.4439, 0.7795, 0.659], ["O", 0.8348, 0.2085, 0.9052], ["Si", 0.3578, 0.3771, 0.9364], ["O", 0.5086, 0.2133, 0.888], ["O", 0.9656, 0.5787, 0.4654], ["O", 0.3952, 0.0486, 0.6253], ["Si", 0.3876, 0.8859, 0.9375], ["Si", 0.8864, 0.6388, 0.7657], ["Si", 0.6678, 0.0358, 0.7035], ["N", 0.3404, 0.7676, 0.618], ["N", 0.8314, 0.2445, 0.6083], ["O", 0.3245, 0.7279, 0.7659], ["Si", 0.455, 0.7533, 0.8709], ["N", 0.2605, 0.418, 0.6865], ["O", 0.2329, 0.3021, 0.76], ["O", 0.988, 0.619, 0.948], ["Si", 0.8122, 0.0884, 0.8776], ["O", 0.5782, 0.8289, 0.6443], ["O", 0.974, 0.3229, 0.9559], ["O", 0.3916, 0.6513, 0.5448], ["N", 0.4532, 0.632, 0.8351], ["N", 0.2326, 0.3134, 0.6111], ["N", 0.962, 0.0205, 0.6228], ["N", 0.3526, 0.7699, 0.9085], ["O", 0.765, 0.1096, 0.5361], ["O", 0.0381, 0.3596, 0.4661], ["N", 0.8197, 0.1042, 0.8232], ["O", 0.7992, 0.6145, 0.9023], ["O", 0.0913, 0.8199, 0.6387], ["O", 0.1936, 0.7274, 0.473], ["O", 0.6725, 0.4, 0.7515], ["O", 0.2851, 0.9845, 0.9615], ["Si", 0.8198, 0.2344, 0.5541], ["O", 0.7096, 0.115, 0.745], ["Si", 0.1414, 0.3501, 0.6538], ["O", 0.0033, 0.8522, 0.9624], ["O", 0.0808, 0.2424, 0.8894], ["O", 0.2799, 0.4732, 0.8211], ["O", 0.8306, 0.8169, 0.6366], ["O", 0.0903, 0.2508, 0.6884], ["O", 0.4131, 0.9079, 0.5566], ["O", 0.7259, 0.0265, 0.6528], ["O", 0.3117, 0.1375, 0.5546], ["Si", 0.9626, 0.8904, 0.6484], ["O", 0.7874, 0.741, 0.7775], ["Si", 0.4306, 0.1451, 0.6616], ["O", 0.8071, 0.4901, 0.5997], ["O", 0.9947, 0.1424, 0.7557], ["N", 0.3287, 0.8539, 0.6887], ["Si", 0.3416, 0.7794, 0.5656], ["Si", 0.2217, 0.3448, 0.8078], ["O", 0.2075, 0.6409, 0.6712], ["Si", 0.986, 0.4671, 0.8369], ["N", 0.641, 0.654, 0.9719], ["O", 0.8301, 0.5681, 0.726], ["O", 0.041, 0.5705, 0.8676], ["Si", 0.8599, 0.3869, 0.6309], ["Si", 0.7912, 0.4272, 0.722], ["O", 0.9647, 0.778, 0.8857], ["Si", 0.4129, 0.0465, 0.5745], ["O", 0.8342, 0.3875, 0.4364], ["Si", 0.9168, 0.8711, 0.9208], ["Si", 0.4475, 0.6609, 0.7816], ["O", 0.8016, 0.5874, 0.5259], ["N", 0.642, 0.9321, 0.7965], ["N", 0.2878, 0.2274, 0.8379], ["Si", 0.3822, 0.3727, 0.614], ["O", 0.4687, 0.2748, 0.6386], ["Si", 0.316, 0.304, 0.7186], ["Si", 0.0228, 0.8569, 0.7451], ["O", 0.9624, 0.8918, 0.7006], ["O", 0.2038, 0.0518, 0.894], ["N", 0.3957, 0.3824, 0.5596], ["O", 0.2066, 0.8138, 0.5483], ["O", 0.8682, 0.1698, 0.6862], ["Si", 0.3058, 0.8585, 0.7418], ["O", 0.2461, 0.4659, 0.9512], ["O", 0.7409, 0.3515, 0.5376], ["Si", 0.6467, 0.0192, 0.5388], ["Si", 0.1647, 0.1524, 0.8597], ["O", 0.9054, 0.5382, 0.8025], ["O", 0.1811, 0.3081, 0.5227], ["O", 0.7756, 0.3999, 0.6727], ["Si", 0.9484, 0.6375, 0.8995], ["Si", 0.4579, 0.5167, 0.5391], ["O", 0.4594, 0.8452, 0.98], ["O", 0.595, 0.7442, 0.8913], ["Si", 0.1169, 0.8027, 0.509], ["O", 0.0725, 0.0888, 0.8277], ["O", 0.3957, 0.9564, 0.765], ["Si", 0.7323, 0.4898, 0.5559], ["N", 0.4618, 0.3704, 0.9735], ["Si", 0.2735, 0.2798, 0.5593], ["O", 0.1654, 0.6725, 0.9951], ["Si", 0.5306, 0.4003, 0.7663], ["Si", 0.9522, 0.2953, 0.906], ["Si", 0.0435, 0.3498, 0.5162], ["O", 0.9508, 0.9284, 0.7824], ["O", 0.3844, 0.8646, 0.4532], ["N", 0.5948, 0.9753, 0.492], ["O", 0.3919, 0.512, 0.6275], ["O", 0.9082, 0.3488, 0.7372], ["Si", 0.4128, 0.4839, 0.8442], ["O", 0.5369, 0.0876, 0.6907], ["O", 0.0771, 0.369, 0.8158], ["Si", 0.958, 0.0684, 0.7972], ["O", 0.9551, 0.2468, 0.5343], ["Si", 0.6831, 0.0805, 0.795], ["O", 0.6788, 0.0448, 0.8914], ["O", 0.0017, 0.7261, 0.5265], ["O", 0.4789, 0.5052, 0.4878], ["O", 0.7799, 0.8315, 0.9358], ["Si", 0.8624, 0.1178, 0.6383], ["N", 0.5316, 0.1176, 0.8119], ["O", 0.356, 0.3607, 0.4409], ["O", 0.464, 0.5297, 0.7597], ["O", 0.466, 0.9966, 0.9168], ["N", 0.1272, 0.1312, 0.9808], ["O", 0.4442, 0.8725, 0.8394], ["O", 0.9067, 0.3957, 0.8724], ["O", 0.3188, 0.1756, 0.6929], ["O", 0.01, 0.7116, 0.7547], ["Si", 0.7001, 0.7087, 0.9236], ["O", 0.008, 0.4089, 0.6394], ["O", 0.0152, 0.4816, 0.5377], ["N", 0.8678, 0.8547, 0.446], ["O", 0.5923, 0.5305, 0.5601], ["Si", 0.9451, 0.5958, 0.5153], ["O", 0.0708, 0.9303, 0.4867], ["O", 0.6868, 0.9167, 0.5758], ["Si", 0.2259, 0.1135, 0.9394], ["Si", 0.9695, 0.2289, 0.7168], ["O", 0.557, 0.7382, 0.7611], ["N", 0.4977, 0.3683, 0.8188], ["Si", 0.6752, 0.8227, 0.7623], ["O", 0.1642, 0.895, 0.7478], ["O", 0.4577, 0.3165, 0.733], ["Si", 0.7052, 0.8867, 0.6248], ["Si", 0.3285, 0.5556, 0.6714], ["O", 0.3021, 0.236, 0.9321], ["O", 0.6867, 0.8939, 0.717], ["Si", 0.2241, 0.7809, 0.6537], ["Si", 0.4556, 0.2283, 0.8397], ["O", 0.9159, 0.0006, 0.898], ["Si", 0.5643, 0.1035, 0.9167], ["O", 0.4014, 0.4395, 0.8922]]}, "structure_after_r2scan": {"lattice_angstrom": [[10.99, 0.0, 0.0], [0.0, 10.99, 0.0], [0.0, 0.0, 31.917]], "sites_fractional": [["Si", 0.9974, 0.9347, 0.4403], ["Si", 0.283, 0.2609, 0.4113], ["Si", 0.9744, 0.452, 0.4329], ["Si", 0.2791, 0.7684, 0.4322], ["Si", 0.5146, 0.9377, 0.4498], ["Si", 0.7739, 0.2684, 0.4136], ["Si", 0.4603, 0.4668, 0.4376], ["Si", 0.7931, 0.7601, 0.415], ["Ge", 0.1177, 0.3703, 0.384], ["Si", 0.3993, 0.0976, 0.3937], ["Ge", 0.1349, 0.8668, 0.3877], ["Si", 0.3787, 0.6194, 0.3923], ["Ge", 0.6038, 0.371, 0.3888], ["Si", 0.8969, 0.1069, 0.3948], ["Ge", 0.6206, 0.8617, 0.3904], ["Si", 0.8901, 0.6025, 0.3819], ["Si", 0.9936, 0.2403, 0.3438], ["Ge", 0.2543, 0.0038, 0.3452], ["Si", 0.002, 0.7473, 0.3435], ["Ge", 0.2521, 0.504, 0.3443], ["Si", 0.4898, 0.2406, 0.3448], ["Ge", 0.752, 0.001, 0.3477], ["Si", 0.496, 0.7429, 0.3451], ["Ge", 0.742, 0.4963, 0.3431], ["Si", 0.1236, 0.1264, 0.3013], ["Si", 0.3764, 0.3736, 0.3013], ["Si", 0.1236, 0.6264, 0.3013], ["Si", 0.3764, 0.8736, 0.3013], ["Si", 0.6236, 0.1264, 0.3013], ["Si", 0.8764, 0.3736, 0.3013], ["Si", 0.6236, 0.6264, 0.3013], ["Si", 0.8764, 0.8736, 0.3013], ["Si", 0.9986, 0.0014, 0.2592], ["Si", 0.2514, 0.2486, 0.2592], ["Si", 0.9986, 0.5014, 0.2592], ["Si", 0.2514, 0.7486, 0.2592], ["Si", 0.4986, 0.0014, 0.2592], ["Si", 0.7514, 0.2486, 0.2592], ["Si", 0.4986, 0.5014, 0.2592], ["Si", 0.7514, 0.7486, 0.2592], ["Ge", 0.1236, 0.3736, 0.2162], ["Si", 0.3764, 0.1264, 0.2162], ["Ge", 0.1236, 0.8736, 0.2162], ["Si", 0.3764, 0.6264, 0.2162], ["Ge", 0.6236, 0.3736, 0.2162], ["Si", 0.8764, 0.1264, 0.2162], ["Ge", 0.6236, 0.8736, 0.2162], ["Si", 0.8764, 0.6264, 0.2162], ["Si", 0.9986, 0.2486, 0.1722], ["Ge", 0.2514, 0.0014, 0.1722], ["Si", 0.9986, 0.7486, 0.1722], ["Ge", 0.2514, 0.5014, 0.1722], ["Si", 0.4986, 0.2486, 0.1722], ["Ge", 0.7514, 0.0014, 0.1722], ["Si", 0.4986, 0.7486, 0.1722], ["Ge", 0.7514, 0.5014, 0.1722], ["Si", 0.1236, 0.1264, 0.1291], ["Si", 0.3764, 0.3736, 0.1291], ["Si", 0.1236, 0.6264, 0.1291], ["Si", 0.3764, 0.8736, 0.1291], ["Si", 0.6236, 0.1264, 0.1291], ["Si", 0.8764, 0.3736, 0.1291], ["Si", 0.6236, 0.6264, 0.1291], ["Si", 0.8764, 0.8736, 0.1291], ["Si", 0.9922, 0.0051, 0.0865], ["Si", 0.2494, 0.2546, 0.0865], ["Si", 0.9952, 0.5032, 0.086], ["Si", 0.2537, 0.7491, 0.0868], ["Si", 0.4946, 0.0063, 0.0868], ["Si", 0.7538, 0.2511, 0.0868], ["Si", 0.5008, 0.4972, 0.0873], ["Si", 0.7552, 0.7523, 0.086], ["Ge", 0.1188, 0.3779, 0.0424], ["Si", 0.3785, 0.1369, 0.0431], ["Ge", 0.101, 0.8558, 0.0468], ["Si", 0.3839, 0.6218, 0.0443], ["Ge", 0.6238, 0.3675, 0.0435], ["Si", 0.8751, 0.1359, 0.0393], ["Ge", 0.6233, 0.8752, 0.0447], ["Si", 0.888, 0.6395, 0.0405], ["Si", 0.0183, 0.2414, 0.995], ["Ge", 0.2107, 0.0191, 0.0155], ["Si", 0.0167, 0.7128, 0.9853], ["Ge", 0.2336, 0.526, 0.001], ["Si", 0.5106, 0.2497, 0.9953], ["Ge", 0.7011, 0.0442, 0.0018], ["Si", 0.5195, 0.7327, 0.0023], ["Ge", 0.7178, 0.5407, 0.0063], ["O", 0.5414, 0.0938, 0.5614], ["N", 0.5962, 0.1362, 0.9673], ["O", 0.4395, 0.6381, 0.683], ["Si", 0.4803, 0.9572, 0.8032], ["Si", 0.4382, 0.7715, 0.6581], ["O", 0.824, 0.1963, 0.9054], ["Si", 0.3468, 0.3713, 0.9349], ["O", 0.4955, 0.2042, 0.8871], ["O", 0.9728, 0.5716, 0.4633], ["O", 0.3903, 0.0412, 0.6231], ["Si", 0.371, 0.8789, 0.9361], ["Si", 0.8761, 0.6327, 0.7654], ["Si", 0.6588, 0.0258, 0.7029], ["N", 0.3366, 0.7614, 0.6166], ["N", 0.8238, 0.2373, 0.6076], ["O", 0.3148, 0.7193, 0.764], ["Si", 0.44, 0.7454, 0.8699], ["N", 0.2557, 0.4092, 0.6848], ["O", 0.22, 0.2923, 0.758], ["O", 0.9733, 0.6117, 0.9496], ["Si", 0.8, 0.0789, 0.8764], ["O", 0.5729, 0.8207, 0.6437], ["O", 0.9609, 0.3174, 0.9548], ["O", 0.3928, 0.6442, 0.5434], ["N", 0.4406, 0.6248, 0.8337], ["N", 0.2287, 0.3073, 0.6092], ["N", 0.9537, 0.0138, 0.6223], ["N", 0.3344, 0.7658, 0.906], ["O", 0.7629, 0.1013, 0.5356], ["O", 0.0277, 0.346, 0.4654], ["N", 0.8084, 0.0977, 0.8222], ["O", 0.7829, 0.6019, 0.9045], ["O", 0.0856, 0.8136, 0.6381], ["O", 0.1947, 0.721, 0.4711], ["O", 0.6627, 0.3914, 0.7493], ["O", 0.2718, 0.9789, 0.9604], ["Si", 0.8178, 0.2261, 0.5536], ["O", 0.7001, 0.1066, 0.744], ["Si", 0.1364, 0.3418, 0.6521], ["O", 0.9861, 0.8453, 0.9617], ["O", 0.0686, 0.2362, 0.8889], ["O", 0.2704, 0.4656, 0.8172], ["O", 0.8252, 0.809, 0.6352], ["O", 0.0833, 0.2444, 0.6872], ["O", 0.4092, 0.9007, 0.5544], ["O", 0.719, 0.0186, 0.6524], ["O", 0.3093, 0.131, 0.5522], ["Si", 0.9561, 0.8833, 0.6476], ["O", 0.7775, 0.7341, 0.7785], ["Si", 0.4237, 0.1364, 0.6601], ["O", 0.8065, 0.483, 0.5973], ["O", 0.9843, 0.1393, 0.7552], ["N", 0.3219, 0.8446, 0.6874], ["Si", 0.3402, 0.7711, 0.5641], ["Si", 0.2101, 0.3368, 0.8058], ["O", 0.2022, 0.6312, 0.668], ["Si", 0.973, 0.4573, 0.8365], ["N", 0.6267, 0.6488, 0.9732], ["O", 0.8173, 0.5639, 0.7257], ["O", 0.0248, 0.5557, 0.8699], ["Si", 0.8549, 0.3802, 0.6295], ["Si", 0.7821, 0.4223, 0.7205], ["O", 0.9456, 0.7644, 0.8856], ["Si", 0.4092, 0.0392, 0.5724], ["O", 0.8344, 0.3903, 0.4319], ["Si", 0.9006, 0.8607, 0.92], ["Si", 0.4372, 0.6527, 0.7802], ["O", 0.802, 0.5775, 0.5225], ["N", 0.6316, 0.9254, 0.7954], ["N", 0.2762, 0.2213, 0.8364], ["Si", 0.3792, 0.365, 0.6127], ["O", 0.4641, 0.2661, 0.6376], ["Si", 0.3068, 0.2942, 0.7174], ["Si", 0.0135, 0.8504, 0.744], ["O", 0.9532, 0.8847, 0.6995], ["O", 0.1931, 0.0471, 0.8932], ["N", 0.3932, 0.3763, 0.5581], ["O", 0.2047, 0.8021, 0.5469], ["O", 0.8607, 0.1654, 0.6854], ["Si", 0.2967, 0.8505, 0.7403], ["O", 0.2371, 0.4608, 0.9506], ["O", 0.7413, 0.343, 0.5354], ["Si", 0.6447, 0.0109, 0.5378], ["Si", 0.1532, 0.1473, 0.8589], ["O", 0.8967, 0.532, 0.802], ["O", 0.1799, 0.3018, 0.5203], ["O", 0.7696, 0.3973, 0.6708], ["Si", 0.9326, 0.6253, 0.9012], ["Si", 0.4581, 0.5091, 0.5375], ["O", 0.4406, 0.8345, 0.9787], ["O", 0.5779, 0.7318, 0.8922], ["Si", 0.1169, 0.7951, 0.5071], ["O", 0.0604, 0.0831, 0.8272], ["O", 0.3858, 0.9483, 0.7638], ["Si", 0.7328, 0.4817, 0.5534], ["N", 0.459, 0.3663, 0.9692], ["Si", 0.2708, 0.2732, 0.5574], ["O", 0.1564, 0.669, 0.9928], ["Si", 0.5213, 0.3919, 0.7652], ["Si", 0.9386, 0.2864, 0.905], ["Si", 0.0405, 0.3406, 0.5151], ["O", 0.941, 0.9238, 0.7807], ["O", 0.385, 0.8598, 0.4514], ["N", 0.5965, 0.9646, 0.4906], ["O", 0.3902, 0.5036, 0.6265], ["O", 0.901, 0.3461, 0.7353], ["Si", 0.4004, 0.4764, 0.8422], ["O", 0.5278, 0.0761, 0.6894], ["O", 0.0663, 0.3621, 0.8151], ["Si", 0.9469, 0.0633, 0.7962], ["O", 0.9554, 0.238, 0.5355], ["Si", 0.6719, 0.0735, 0.794], ["O", 0.666, 0.0363, 0.8898], ["O", 0.0, 0.7196, 0.5238], ["O", 0.4826, 0.4996, 0.4862], ["O", 0.7625, 0.8245, 0.935], ["Si", 0.855, 0.1115, 0.638], ["N", 0.5205, 0.1103, 0.8108], ["O", 0.3567, 0.3586, 0.4396], ["O", 0.4554, 0.5216, 0.7582], ["O", 0.4553, 0.9873, 0.9168], ["N", 0.1159, 0.1268, 0.98], ["O", 0.4348, 0.8645, 0.8382], ["O", 0.8898, 0.381, 0.8698], ["O", 0.3107, 0.1669, 0.6909], ["O", 0.9991, 0.7053, 0.7537], ["Si", 0.6843, 0.6997, 0.9242], ["O", 0.0033, 0.4005, 0.6373], ["O", 0.015, 0.4742, 0.5359], ["N", 0.8736, 0.8523, 0.4429], ["O", 0.5928, 0.522, 0.5583], ["Si", 0.9464, 0.5877, 0.5128], ["O", 0.0742, 0.9245, 0.485], ["O", 0.6816, 0.9096, 0.5752], ["Si", 0.2139, 0.1081, 0.9387], ["Si", 0.9623, 0.2249, 0.7158], ["O", 0.5475, 0.7303, 0.7604], ["N", 0.4882, 0.3609, 0.8177], ["Si", 0.6658, 0.8143, 0.762], ["O", 0.1551, 0.8874, 0.7459], ["O", 0.4475, 0.306, 0.7329], ["Si", 0.6996, 0.8793, 0.6243], ["Si", 0.3239, 0.5469, 0.6699], ["O", 0.29, 0.2308, 0.9317], ["O", 0.6789, 0.8843, 0.7164], ["Si", 0.2187, 0.7728, 0.652], ["Si", 0.4443, 0.2211, 0.8386], ["O", 0.9019, 0.9884, 0.8962], ["Si", 0.5525, 0.0946, 0.9155], ["O", 0.3841, 0.4304, 0.8897]]}, "definitions": "The barrier for holes is the channel's valence edge less the insulator's, and that for electrons is the insulator's conduction edge less the channel's. By our own rule, the glass's valence edge passes over one filled level for every 20 anions, which in oxides usually puts it 0.2 to 0.7 eV under the highest, and with nitrogen can put it further. Its conduction edge passes over up to as many empty levels that are spread over fewer than ten atoms.", "run_times": ["r²SCAN and HSE06 on the channel's crystal in our DFT code (8 atoms): 120 s on 16 vCPUs (Intel Xeon).", "melt, quench and vibrations of the glass with PET-MAD, 6 runs (121 atoms): 1,526 to 1,768 s each on 4 vCPUs (Intel Xeon).", "r²SCAN relaxation of the glass in our DFT code, 6 runs (121 atoms): 119 to 493 s each on 16 vCPUs (AMD EPYC, Intel Xeon).", "levels of the glass in our DFT code, once with HSE06 and twice with dielectric-dependent PBE0, 6 runs (121 atoms): 172 to 542 s each on 16 vCPUs (AMD EPYC, Intel Xeon).", "melt and quench of the insulator on the channel with PET-MAD, 10 runs (238 atoms): 683 to 1,544 s each on 16 vCPUs (AMD EPYC, Intel Xeon).", "r²SCAN relaxation of the stack in our DFT code, 10 runs (238 atoms): 141 to 377 s each on 16 vCPUs (AMD EPYC, Intel Xeon)."]}